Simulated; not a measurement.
{"formula": "CuAl2", "space_group": "I4/mcm", "property": "relaxed structure and ground state", "method": {"name": "SCAN", "program": "VASP 6.6.1", "in_general": "The crystal is relaxed with density functional theory in VASP, a plane-wave PAW code, using SCAN, a meta-GGA functional, with spin. DFT starts from a learned potential's guess (PET-MAD or PET-OMat) where that lies near the starting structure, and from the starting structure too where the guess goes far. A few collinear magnetic orders are tried wherever a moment survives, and the relaxation keeps the starting symmetry unless such an order lowers it. All this is at 0 K, for perfectly ordered crystals, without zero-point energy, spin–orbit coupling, a Hubbard U or long-range dispersion forces. VASP gives the energies, forces and stresses, and our own optimiser moves the atoms and the cell, with the stress corrected for the finite cutoff."}, "values": {"volume_Å3_per_atom": 14.24, "density_g_per_cm3": 4.57, "formation_energy_eV_per_atom": -0.263, "band_gap_eV": 0.0, "magnetic_order": "none"}, "structure": {"cell": {"a": 5.966, "c": 4.802}, "sites": [["Cu", "4a", 0, 0, 0.25], ["Al", "8h", 0.1596, 0.6596, 0]], "relaxed_in": "SCAN", "starting_structure": "a measured one from the Crystallography Open Database", "before_relaxation": {"space_group": "I4/mcm", "cell": {"a": 6.067, "c": 4.877}, "sites": [["Cu", "4a", 0, 0, 0.25], ["Al", "8h", 0.1581, 0.6581, 0]]}}, "measured": ["Measured at an unlisted temperature: a = 6.067 Å and c = 4.877 Å (Meetsma et al., Journal of Solid State Chemistry, 1989; COD 9012196). The relaxed volume is 4.8% smaller. In the measured cell, the relaxed fractional coordinates put every atom within 0.02 Å of its measured place."], "notes_on_the_results": {"notes": ["Relaxed CuAl₂: space group I4/mcm, 6 atoms in the primitive cell, 14.24 Å³ per atom, 4.57 g/cm³", "Neighbours: Cu has 2 Cu at 2.40 Å and 8 Al at 2.54 Å. Al has 4 Cu at 2.54 Å and 11 Al at 2.69 to 3.17 Å.", "Formation energy: −0.263 eV per atom, from fcc Cu (space group Fm-3m) and fcc Al (space group Fm-3m).", "Magnetism: no moments. No lower state came from starting with parallel spins.", "Band gap (SCAN): none, so it is a metal. The density of states at the Fermi level, averaged over about 0.1 eV, is 0.32 per eV per atom."]}, "run_times": {"this_calculation": ["VASP, SCAN single point, 4 runs (6 atoms): from 1.7 min (256 k-points, light settings) to 3.7 min (8×8×8 k-mesh) on 4 vCPUs (AMD EPYC), summing to 11 min.", "The learned potential PET-OMat, finite-difference Hessian to precondition DFT's relaxation, 2 runs (6 atoms): 8 to 11 s each on 4 vCPUs (AMD EPYC).", "VASP, SCAN relaxation, 2 runs (6 atoms, 5 steps): 3.5 min (6×6×6 k-mesh) and 5.0 min (8×8×8 k-mesh) on 16 vCPUs (AMD EPYC).", "VASP, SCAN single point with band energies (6 atoms, 8×8×8 k-mesh, bands at 146 k-points): 3.5 min on 16 vCPUs (AMD EPYC).", "Together these used 3.9 vCPU-hours."]}}